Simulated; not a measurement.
{"formula": "Rb2NaIrH6", "space_group": "Fm-3m", "property": "refractive index and optical absorption", "method": {"name": "r²SCAN with spin–orbit coupling, by independent particles, with the shift that would give HSE06's gap without the coupling, and without excitons, local fields or phonons", "program": "dft", "known_error": "In our tests it missed 15 measured gaps of compounds of Tl, Pb or Bi by 0.4 eV on average, mostly too low, and eight refractive indices were 4% too high."}, "notes": ["Each transition is smeared by 0.1 eV, which limits how well an onset is placed.", "If this gap lies between the filled and the empty d levels of Ir, excitations within that shell can absorb light far below it.", "The onsets share the error of HSE06's gap. In our tests on nine compounds of Pd, Pt or Ir without moments, none an oxide, fluoride or chloride, HSE06 missed the measured gap by 0.3 eV on average, either way.", "The remaining notes are on the crystal's structure and ground state.", "The gap in r²SCAN is typically 20 to 30% too narrow, by our tests.", "With spin–orbit coupling a gap in r²SCAN is usually too narrow, so it needn't be nearer the real one than the gap without."], "structure": {"cell": {"a": 8.301}, "sites": [["Rb", "8c", 0.25, 0.25, 0.25], ["Na", "4a", 0, 0, 0], ["Ir", "4b", 0.5, 0.5, 0.5], ["H", "24e", 0.2964, 0, 0]], "relaxed_in": "r²SCAN", "starting_structure": "a calculated one from the Alexandria database"}, "values": {"refractive_index_at_long_wavelengths": 1.84, "electronic_permittivity": 3.39, "refractive_index_at_589_nm": 1.89, "abbe_number": 25, "onset_of_direct_absorption_at_1_per_μm_eV": 4.47, "onset_above_band_gap_eV": 1.27, "onset_of_direct_absorption_at_10_per_μm_eV": 4.88, "direct_absorption_at_589_nm_per_μm": 0, "efficiency_of_an_ideal_solar_cell_0.5_μm_thick_by_direct_absorption_percent": 0.1}, "ground_state": {"method": "r²SCAN", "program": "dft", "energy_above_hull_meV_per_atom": 26, "magnetic_order": "none"}, "notes_on_the_results": {"notes": ["Every transition is moved up by 0.94 eV, which without the coupling would make the least direct gap 3.61 eV, as in HSE06. The coupling narrows r²SCAN's least direct gap by 0.31 eV, to 2.36 eV, which the shift makes 3.29 eV. It narrows r²SCAN's band gap by 0.36 eV, and the same change turns the 3.56 eV in HSE06 into 3.20 eV.", "Direct absorption that is under 1 per μm, but can still matter in a thick piece, begins at the least direct gap of 3.29 eV.", "Up to 10 eV, the mean ε₂, smoothed by 0.1 eV, has peaks of 3.8 at 5.9 eV and 4.6 at 7.9 eV.", "Without the coupling, by the same functional and shift, absorption would reach 1 per μm at 4.60 eV, which is 1.04 eV above its band gap of 3.56 eV; the index at 589 nm would be 1.89; the Abbe number would be 25.1; a film's efficiency would be 0.0%."]}, "run_times": {"this_property": ["HSE06 single point (10 atoms, 4×4×4 k-mesh): 7 s on 16 vCPUs (Intel Xeon).", "r²SCAN+SOC single point with band energies (10 atoms, 4×4×4 k-mesh, with a search for the band edges over many further k-points): 5 s on 16 vCPUs (Intel Xeon).", "r²SCAN+SOC single point with independent-particle optics (10 atoms, 5×5×5 k-mesh, 30×30×30 k-mesh for the optics, 122 bands): 4.7 min on 16 vCPUs (Intel Xeon).", "r²SCAN single point with independent-particle optics (10 atoms, 5×5×5 k-mesh, 30×30×30 k-mesh for the optics, 61 bands): 30 s on 16 vCPUs (Intel Xeon).", "r²SCAN single point with independent-particle optics (10 atoms, 5×5×5 k-mesh, 61 bands, k·p interpolation between the k-points): 35 s on 4 vCPUs (Intel Xeon).", "Together these used 88 vCPU-minutes."]}}